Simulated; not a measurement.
{"formula": "MgIn2Ge", "space_group": "P4/mmm", "property": "orbital make-up of the electronic states", "method": {"name": "r²SCAN, with Löwdin's projections of the states", "program": "our DFT code", "known_error": "In our tests on 61 crystals, our DFT code and VASP agreed within 0.05 eV on a centre and 1 point on a share nine times in ten, but another choice of orbitals often changes a share by 10 to 60% of itself, and typically moves a centre by 0.1 eV, or by 0.3 for an early metal's d and 0.7 for a metal's p."}, "notes": ["Our DFT code projects the states on free atoms' orbitals, made orthogonal by Löwdin's method, and our own script averages over energy, so counts and shares are approximate.", "A shell's centre is the mean energy of the middle 80% of its filled states, over all its element's atoms, and its marks are the means around their 10% and 90% points. Its count includes its share of the bonds, so a formally empty shell has one too.", "Energies are from the Fermi level, and states are counted down to −17 eV. A shell may have gaps between its marks, so its centre is a mean and needn't be a level. Weight in a distant band can pull a mark far out, and the centre too.", "Densities of states are of both spins, and are converged to about 5%, except beside narrow peaks and in dips. Those at the Fermi level are averaged over about 0.1 eV, so beside a steep edge they take in its tail.", "The rest of the states lies in shells that aren't named, such as most elements' outer s, or in no orbital, as between the atoms. Most metals' empty p shells aren't projected on, so their neighbours' counts and shares take in part of that weight.", "These states are calculated without spin–orbit coupling, which would split In 5p."], "values": {"filled_shells": {"In 5s": {"electrons_per_atom": 1.3, "centre_eV": -5.14, "lower_mark_eV": -9.2, "upper_mark_eV": -1.0}, "In 5p": {"electrons_per_atom": 2.1, "centre_eV": -3.92, "lower_mark_eV": -9.1, "upper_mark_eV": -0.8}, "Ge 4s": {"electrons_per_atom": 1.7, "centre_eV": -7.67, "lower_mark_eV": -10.2, "upper_mark_eV": -2.3}, "Ge 4p": {"electrons_per_atom": 2.8, "centre_eV": -2.98, "lower_mark_eV": -6.7, "upper_mark_eV": -0.6}}, "states_at_the_fermi_level_per_eV_per_atom": 0.42, "mean_states_per_eV_per_atom_in_ranges_from_the_fermi_level": {"−1.5 to 0 eV": 0.38, "−0.3 to 0 eV": 0.41, "0 to 0.3 eV": 0.41, "0 to 1.5 eV": 0.42}, "shares_at_the_fermi_level_percent": {"In 5p": 32, "Ge 4p": 31, "In 5s": 19, "Ge 4s": 4, "the rest": 13}, "states_at_the_fermi_level_per_eV_per_atom_of_its_element": {"In 5s": 0.16, "In 5p": 0.27, "Ge 4s": 0.068, "Ge 4p": 0.53}}, "structure": {"cell": {"a": 4.361, "c": 4.689}, "sites": [["Mg", "1a", 0, 0, 0], ["In", "2e", 0, 0.5, 0.5], ["Ge", "1c", 0.5, 0.5, 0]], "relaxed_in": "r²SCAN", "starting_structure": "a calculated one from the Alexandria database"}, "ground_state": {"method": "r²SCAN", "program": "our DFT code", "energy_above_hull_meV_per_atom": 179, "magnetic_order": "none"}, "notes_on_the_results": {"notes": ["Within 1.5 eV of the Fermi level the density of states, per eV and atom and averaged over about 0.1 eV, is highest (0.51) at +1.05 eV. Within 1.5 eV of the Fermi level it is lowest (0.34) at −0.95 eV."]}, "run_times": {"this_property": ["Our DFT code, r²SCAN single point with density of states (4 atoms, 8×8×8 k-mesh, 3,150-point k-mesh for the density of states): 11 s on 4 vCPUs (AMD EPYC)."]}}